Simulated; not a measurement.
{"formula": "BeCdSn2As4", "space_group": "I-4", "property": "point defect", "of": {"defect": "Al on Sn's site", "site": ["Sn", "2d", 0, 0.5, 0.75]}, "method": {"name": "HSE06 supercell at one k-point, with the atoms held where r²SCAN+rVV10 left them after a search in PBEsol, and corrected for its size", "program": "VASP 6.6.1, with our DFT code for the band gap and the permittivities, and pydefect 0.10.1 for the correction"}, "notes": ["Only the nearest neighbours are listed, so longer bonds may be left out.", "A shallow level's depth isn't the hybrid's own, since the model takes its mass and permittivity from the study in r²SCAN.", "The remaining notes are on the crystal's structure and ground state.", "With spin–orbit coupling a gap in r²SCAN+rVV10 is usually too narrow, so it needn't be nearer the real one than the gap without."], "caution": "Some of these results are doubtful; see the notes after them.", "values": {"host_band_gap_eV": 0.83, "stable_charges": [0, -1], "transition_levels": [{"charges": "0/-1", "above_valence_band_eV": 0.02, "below_conduction_band_eV": 0.81, "kind": "shallow acceptor"}]}, "structure": {"cell": {"a": 5.817, "c": 11.733}, "sites": [["Be", "2a", 0, 0, 0], ["Cd", "2c", 0, 0.5, 0.25], ["Sn", "2b", 0, 0, 0.5], ["Sn", "2d", 0, 0.5, 0.75], ["As", "8g", 0.2238, 0.2248, 0.8854]], "relaxed_in": "r²SCAN+rVV10", "starting_structure": "a calculated one from the Open Quantum Materials Database"}, "ground_state": {"method": "r²SCAN+rVV10", "program": "our DFT code", "energy_above_hull_meV_per_atom": 22, "magnetic_order": "none"}, "notes_on_the_results": {"notes": ["Charges from +1 to −1 were calculated, in a supercell of 48 atoms whose images lie 10.9 Å apart. There, at one mean-value k-point, away from Γ, VASP relaxed nine defect structures with PBEsol, and then, with r²SCAN+rVV10, the best at each charge that the defect held. A relaxation stops, often at its first step in the second functional, once it is predicted to gain under 4 meV more in the first or 8 meV in the second, and that gain is counted. One that runs out of steps may have up to 50 meV left. The size correction (after Kumagai and Oba) uses a static permittivity of 13.9 to 14.1 by axis, from our DFT code's perturbation theory with r²SCAN. That functional gives this crystal a direct gap of only 0.51 eV, so the permittivity is a rough one, from a coarse k-mesh that avoids the points of high symmetry. Of two sites it is on the one that is lowest at a charge of −1, by 0.03 eV in PBEsol. Its other charges were started only there, and on another site its levels may differ.", "VASP then ran HSE06 on two of the defect's structures and on the perfect cell, with the atoms held. Those are the states that were stable in r²SCAN or might become so, and the hybrid hasn't tested any other charge. The valence-band top is the perfect cell's highest level, moved by r²SCAN's step from its k-point to the true top, and the gap of 0.8 eV is HSE06's by our DFT code. These values leave out spin–orbit coupling, which narrows the ground state's gap by 0.10 eV.", "As the Fermi level rises through the gap, the defect's charge goes from 0 to −1. (0/−1) is shallow: no deeper state of its hole was found, and a hydrogen-like model with a calculated band mass of 0.32 free-electron masses binds it by roughly 0.022 eV. No positive state was found to be stable in the gap.", "Counting from the valence-band top, the study from r²SCAN+rVV10's energies, in the same gap, has (0/−1) shallow, about 0.022 eV from the valence-band top by a hydrogen-like model.", "At a charge of −1, it has 4 As at 2.45 Å, where Sn had 4 As at 2.60 Å.", "In HSE06 some of the charge is in a band at a charge of 0, so that state is left out.", "These further numbers aren't settled. A state at a charge of 0 isn't counted, since some of the charge is in a band. If it is counted, then by HSE06's own states, at 0 and −1, (0/−1) lies 0.09 eV inside the valence band. The energy of so spread a hole depends on the cell. At its one k-point, the perfect crystal's highest filled level lies 0.40 eV below the valence-band top, and the hole gains up to 0.11 eV by exchange with itself.", "The remaining notes are on the crystal's structure and ground state.", "In r²SCAN+rVV10, a gap as narrow as this crystal's is often half the real one, or less."], "on_the_method": {"known_error": "Only two deep acceptors' levels were checked, which were 0.06 and 0.13 eV deeper than measured."}}, "run_times": {"this_property": ["Our DFT code, r²SCAN single point, 2 runs (8 atoms): 9 s (4×4×4 k-mesh) and 15 s (200 k-points) on 4 vCPUs (AMD EPYC).", "Our DFT code, r²SCAN single point with band energies, 2 runs (8 atoms, 128 k-points): 10 s (bands at 3 k-points) and 24 s (bands at 97 k-points) on 4 vCPUs (AMD EPYC).", "Our DFT code, HSE06 single point with band energies (8 atoms, 75 k-points, bands at 1 k-point): 44 s on 16 vCPUs (AMD EPYC).", "Our DFT code, r²SCAN single point with band energies (8 atoms, 5×5×5 k-mesh, bands at 4 k-points): 15 s on 4 vCPUs (AMD EPYC).", "Our DFT code, r²SCAN DFPT permittivity and Born charges with their ground state (8 atoms, 4×4×4 k-mesh): 3.2 min on 16 vCPUs (AMD EPYC).", "Our DFT code, r²SCAN DFPT Γ-point phonons with their ground state (8 atoms, 4×4×4 k-mesh): 11 min on 16 vCPUs (AMD EPYC).", "pydefect, finite-size charge corrections, 9 runs: 2 to 3 s each on 4 vCPUs, summing to 19 s.", "Its runs, timed or not, include those on the perfect crystal, and the semilocal search for the defect's structures."]}}